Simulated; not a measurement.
{"formula": "Cs3PaPu2Te6", "space_group": "C2/m", "property": "magnetic ground state among collinear orders", "method": {"name": "r²SCAN+rVV10", "program": "dft", "known_error": "On compounds of Ce, Yb and the actinides in our tests, it told rightly whether a magnet has a net moment or is an antiferromagnet in 29 of 41, and gave moments to 30 of 43 that have no magnetic order."}, "notes": ["The moments are spins alone, and a site's is that within a sphere whose radius is about 0.4 of its atom's shortest bond.", "A label such as Te1 counts that element's sites, in the structure's order.", "The values with spin–orbit coupling rest on a further run, with no atom moved and the spins started along c. All the others leave it out. A small change in an actinide's spin doesn't show that the coupling matters little.", "The polarisation is averaged over about 0.1 eV.", "Few compounds of Pa have been made, so a missing competing phase is likelier than usual.", "A partly filled 5f shell has several states in r²SCAN, and a calculation can end in one that is up to 0.1 eV per atom above the lowest, with another gap and another ranking of the magnetic orders. In our tests, r²SCAN's volumes for metals with moments on uranium, plutonium or americium ran from 6% too small to 15% too large.", "The moments on protactinium and plutonium are the spins alone, without the orbital moment, which opposes the spin and is usually as large or larger. The real moments on protactinium and plutonium, and their order, may be quite different, and in many such metals they vanish. With five 5f electrons plutonium's real moment is about 1 μB at most, and with six it is zero, so a larger spin here doesn't mean a larger real moment.", "r²SCAN+rVV10 can give a metal moments that are too large, or that the real one lacks, and can choose the wrong order."], "caution": "Some of these results are doubtful; see the notes after them.", "values": {"magnetic_order": "ferromagnetic", "kind_of_order_is_decided_in_this_method": false, "net_moment_μB_per_formula_unit": 12.0, "magnetisation_T": 0.28, "site_moments_μB": {"Pa": 1.18, "Pu": 5.23, "Te1": -0.06, "Te2": -0.06}, "spin_polarisation_at_fermi_level_percent": 100, "whole_band_gap_of_the_insulating_spin_eV": 2.21, "with_spin_orbit": {"sizes_of_spin_moments_μB": {"Pa": 1.09, "Pu": 5.05}, "net_spin_moment_μB_per_formula_unit": 11.63}, "without_it_on_the_same_k_points": {"sizes_of_spin_moments_μB": {"Pa": 1.18, "Pu": 5.24}, "net_spin_moment_μB_per_formula_unit": 12.0}, "list_of_orders": [{"order": "spins opposed in 1/3 of the Pu–Pu pairs at 4.62 Å, half of the Pa–Pu pairs at 4.62 Å and half at 9.23 Å", "energy_meV_per_magnetic_atom": -37}, {"order": "spins opposed in 2/3 of the Pu–Pu pairs at 4.62 Å, 2/3 of the Pa–Pu pairs at 4.62 Å and none at 9.23 Å", "energy_meV_per_magnetic_atom": -29}, {"order": "parallel spins", "energy_meV_per_magnetic_atom": 0}, {"order": "spins opposed in all of the Pu–Pu pairs at 4.62 Å, half of the Pa–Pu pairs at 4.62 Å and half at 9.23 Å", "energy_meV_per_magnetic_atom": 24}]}, "structure": {"cell": {"a": 7.997, "b": 13.879, "c": 9.239, "beta": 106.85}, "sites": [["Cs", "2a", 0, 0, 0], ["Cs", "4g", 0, 0.3304, 0], ["Pa", "2d", 0, 0.5, 0.5], ["Pu", "4h", 0, 0.1667, 0.5], ["Te", "4i", 0.2397, 0, 0.6952], ["Te", "8j", 0.2272, 0.3374, 0.6942]], "relaxed_in": "r²SCAN+rVV10", "starting_structure": "a calculated one from the Alexandria database"}, "ground_state": {"method": "r²SCAN+rVV10", "program": "dft", "energy_above_hull_meV_per_atom": 0}, "notes_on_the_results": {"notes": ["By their coarse meshes of k-points, the list's energies can be several meV off.", "The magnetic order is undecided, since the states that were compared may fill their orbitals differently. The values are for the one that ends lowest.", "This is the lowest state found from 15 collinear starts. The list's distances and energies, per Pa or Pu atom, are from rougher runs with fewer k-points, on the structure relaxed from parallel spins. With the two compared states relaxed and with the full k-points, the best other state (spins opposed in 2/3 of the Pu–Pu pairs at 4.62 Å, 2/3 of Pa–Pu at 4.62 Å and none at 9.23 Å) lies 13.6 meV per Pa or Pu atom higher. The list leaves out further states, from +12.1 up.", "The rougher runs and the final ones disagree by far more than their k-points explain, so they probably reached different fillings of the orbitals. So the differences from parallel spins in the list aren't couplings of the spins, and the order is in doubt.", "The ground state's Fermi level lies less than 0.1 eV above a gap of about 0.4 eV, with 1 electron between them for every 12 atoms. It is a half-metal, with its gap in the minority spin. DFT can miss strong correlation in the 5f bands of protactinium and plutonium, so the real states at the Fermi level may be quite different."]}}